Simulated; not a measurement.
{"material": "amorphous SiO₂/largely crystalline HfO₂ with an oxide layer of 50% Nb and 50% P", "family": "dipole layers between amorphous silica and largely crystalline hafnia", "design": {"dopant": "P", "codopant": "Nb", "share": 50}, "added_cations_1e14_per_cm2": {"Nb": 3.63, "P": 3.63}, "method": "Learned potentials made this structure. NEP89 quenched the two films, and PET-MAD relaxed them, and then, with every mass set to 25 u, melted the middle of the stack at 5000 K, held it at 3200 K for 4.5 ps, cooled it to 1400 K in 9 ps and then to 100 K, and relaxed it. r²SCAN at 500 eV (PAW, Γ point, dipole correction) then relaxed it for up to 12 steps, towards 0.12 eV/Å. Atoms tagged 0 stayed where the potentials put them, and those tagged 2 moved as one body. The undoped stacks' and crystalline oxides' values were calculated beforehand in the DFT code, with the same PAW files. A threshold shift is the vacuum step of a blank, which is the same stack with a layer of HfO₂, less this stack's. In trials with P alone, no chain of bonds joined the silica to the hafnia in 3 of 16 cells. The shift of such a cell is that of two separate faces with the oxide between them, and not of a bonded gate stack.", "check_against_measurements": "This method missed its check: for six elements, differences between mean shifts were 0.32 V off, where 0.25 was allowed and predicting no change gives 0.44. That supports a large change's direction, and not its size. The other quantities are unchecked. No measured shift was compared for Nb. No measured shift was compared for P.", "limits": "There is no silicon channel, gate metal or fixed charge, and the layer was put at the interface by hand. The potentials have no explicit long-range electrostatics. PET-MAD's energies favour large dipoles more than r²SCAN's do, so it probably exaggerates differences between layers. The slab's free faces can set its gap. The melt's height is fixed by an assumed volume for each oxide, which the added thickness mostly repeats.", "note": "This is one small glass. Its step scatters from glass to glass by 0.6 to 1.2 V, depending on the layer, so only the mean of many is a prediction. A state's shares are as the DFT code divides it among the atoms, and another division would give other shares.", "zero_of_the_shifts": "The blank only adds HfO₂ to HfO₂, which should shift nothing, yet its vacuum step lies 0.26 ± 0.05 V from that of the stack with no layer, for an unknown cause. So the zero of these shifts is unsure by about that much, and those from the blank were mostly more negative than the measured ones.", "threshold_shift_of_all_cells_V": {"mean": -0.368, "standard_error": 0.099, "cells": 125, "mean_from_the_stack_with_no_layer": -0.098}, "r2SCAN": {"vacuum_step_hafnia_less_silica_eV": -0.829, "slab_gap_eV": 2.886, "highest_filled_state_shares": {"O": 0.94, "Si": 0.0, "Hf": 0.06, "Nb": 0.0, "P": 0.0}, "lowest_empty_state_shares": {"O": 0.31, "Si": 0.01, "Hf": 0.0, "Nb": 0.66, "P": 0.02}, "threshold_shift_V": -1.025, "largest_force_left_eV_per_angstrom": 0.097, "dopants": {"Nb": {"effective_coordination_number": 4.7, "oxygen_bond_angstrom": 1.923, "share_of_its_oxygens_on_Si": 0.32, "share_of_its_oxygens_on_Hf": 0.32}, "P": {"effective_coordination_number": 3.95, "oxygen_bond_angstrom": 1.536, "share_of_its_oxygens_on_Si": 0.0, "share_of_its_oxygens_on_Hf": 0.53}}, "Si_O_Si_bridges": 45, "oxygens_on_one_Si": 6, "O_O_bonds": 0}, "structure_from_the_learned_potentials": {"cell_angstrom": [10.5, 10.5, 30.0], "elements": "O O O O O O O O O O Si O O Si O Si O Si Si Si O O Si O Si Si O O O O O O O O O Si Si Si Si O O O O Si Si Si Si O O O O O O Si O Si Si Si O Si Si O O O Si O O O O O O O Hf O O Hf O O O Hf Hf O Hf O Hf Hf Hf Hf O Hf O O Hf O O O Hf Hf Hf O O O O O O O O O O O O Hf Hf O Hf Hf O O O Hf O O Hf O O O O O Hf O O O O O O Hf O O Hf O O O O Hf O Nb O O O O P O O O Nb O P O O O O O O O Nb O P Nb O P O O", "tags": "0000001010011001100101110011100000010111111100110101001010111010101111111112112222111122112121221122222111122212112212111111212121221221221122221111111111111111111111111111", "positions_angstrom": [[5.554, 1.892, 6.207], [6.562, 4.452, 5.699], [10.26, 9.547, 7.644], [0.335, 1.472, 8.763], [4.855, 10.169, 7.572], [3.696, 0.195, 5.231], [8.932, 5.97, 11.463], [0.95, 10.071, 5.318], [2.533, 0.079, 12.096], [6.982, 8.707, 7.672], [5.445, 3.518, 6.501], [2.653, 8.455, 15.731], [5.476, 2.889, 10.95], [2.313, 3.588, 6.135], [0.058, 5.784, 7.91], [3.375, 7.706, 9.504], [8.674, 3.36, 14.603], [0.138, 5.9, 6.296], [1.889, 1.726, 8.367], [5.569, 5.427, 13.822], [4.656, 7.613, 8.477], [2.016, 7.393, 8.661], [3.457, 0.788, 13.233], [7.828, 3.523, 9.445], [2.177, 0.62, 5.691], [10.296, 10.442, 8.973], [6.847, 5.914, 12.952], [3.49, 2.374, 12.766], [7.677, 3.599, 11.913], [8.821, 9.131, 5.614], [3.919, 3.954, 6.043], [5.776, 3.847, 8.091], [0.394, 7.495, 5.946], [2.238, 0.575, 7.299], [6.264, 9.827, 5.431], [7.491, 10.144, 10.615], [7.304, 8.705, 6.059], [4.24, 3.426, 11.788], [0.714, 6.562, 9.118], [7.944, 8.484, 11.237], [7.436, 0.106, 12.257], [4.959, 0.192, 13.105], [3.409, 9.227, 10.032], [2.406, 5.396, 11.147], [7.601, 5.665, 6.141], [6.919, 4.729, 8.895], [7.078, 2.69, 10.649], [6.752, 1.411, 14.594], [7.612, 5.646, 7.764], [3.352, 6.678, 10.769], [9.173, 5.46, 5.695], [8.044, 2.118, 17.107], [2.057, 3.175, 7.682], [10.387, 9.056, 6.102], [0.934, 9.902, 10.049], [5.102, 0.3, 6.087], [6.516, 0.109, 13.562], [5.566, 8.991, 8.437], [1.065, 5.509, 10.267], [2.397, 10.413, 10.497], [7.498, 5.196, 11.677], [7.103, 7.134, 5.604], [6.793, 9.202, 14.35], [1.957, 2.213, 5.268], [8.954, 7.417, 10.811], [1.336, 4.87, 5.785], [6.136, 9.476, 9.886], [6.638, 5.564, 10.288], [1.916, 5.26, 12.686], [10.067, 7.567, 9.72], [2.732, 1.325, 9.716], [8.913, 10.185, 9.731], [4.94, 2.506, 19.412], [8.57, 1.799, 21.108], [8.32, 6.83, 21.18], [1.356, 7.196, 23.237], [7.596, 4.665, 16.929], [8.814, 4.57, 20.015], [8.355, 5.831, 24.713], [10.106, 4.532, 24.342], [4.858, 1.947, 23.24], [4.858, 5.828, 24.709], [10.125, 6.043, 20.612], [8.242, 9.537, 21.213], [1.644, 2.906, 19.324], [10.001, 0.734, 17.258], [6.604, 9.78, 24.339], [6.608, 4.535, 24.34], [6.603, 1.333, 19.222], [6.522, 10.366, 20.624], [6.604, 8.308, 22.947], [1.406, 1.826, 21.052], [1.355, 1.946, 23.241], [10.37, 2.504, 18.436], [1.354, 8.636, 24.762], [8.354, 0.578, 24.716], [2.868, 6.778, 16.907], [9.858, 10.467, 20.779], [10.104, 9.782, 24.34], [3.106, 3.057, 22.955], [10.106, 3.058, 22.954], [8.352, 8.637, 24.759], [4.859, 3.388, 24.766], [3.447, 9.486, 18.255], [1.208, 9.719, 20.525], [4.984, 6.622, 20.788], [1.419, 0.406, 17.131], [4.852, 0.578, 24.712], [10.106, 8.307, 22.95], [3.106, 8.309, 22.95], [4.55, 9.473, 20.774], [8.355, 7.196, 23.234], [2.937, 5.721, 20.596], [4.15, 5.135, 16.824], [4.855, 7.196, 23.235], [3.107, 4.532, 24.342], [9.117, 0.482, 19.006], [1.356, 5.827, 24.71], [7.14, 7.087, 16.164], [6.878, 5.616, 20.545], [9.96, 7.682, 19.314], [2.904, 0.616, 14.73], [4.762, 8.174, 19.183], [1.387, 6.93, 21.202], [8.356, 3.389, 24.766], [3.586, 3.932, 20.013], [10.103, 5.779, 22.754], [3.394, 3.399, 15.181], [8.356, 1.945, 23.241], [4.854, 1.562, 21.151], [1.355, 3.385, 24.769], [3.098, 0.53, 22.755], [2.034, 5.727, 15.309], [3.106, 5.781, 22.755], [10.101, 0.529, 22.756], [2.888, 0.186, 20.658], [4.855, 8.636, 24.763], [6.603, 0.53, 22.755], [8.315, 2.619, 19.323], [3.114, 6.744, 18.918], [1.352, 0.577, 24.714], [6.607, 5.78, 22.752], [6.608, 3.058, 22.952], [3.104, 9.783, 24.34], [5.015, 2.792, 17.079], [7.12, 2.907, 15.692], [4.572, 4.692, 12.777], [0.454, 2.948, 13.434], [4.955, 9.881, 16.013], [2.546, 3.371, 17.488], [3.792, 3.67, 16.678], [6.041, 4.288, 14.861], [4.801, 7.57, 17.151], [9.713, 9.078, 17.178], [3.0, 10.08, 16.46], [0.428, 3.773, 15.623], [7.632, 6.128, 17.27], [1.134, 4.734, 20.004], [0.943, 7.24, 17.362], [6.941, 6.398, 18.606], [6.469, 3.806, 19.793], [9.157, 6.535, 17.302], [10.016, 1.389, 15.273], [3.161, 1.463, 19.124], [5.656, 8.206, 15.536], [6.477, 9.021, 19.152], [10.096, 7.749, 17.804], [1.891, 4.267, 14.308], [3.174, 4.04, 10.741], [10.118, 2.798, 14.717], [4.903, 6.792, 14.439], [7.182, 1.218, 10.172]]}, "structure_after_r2SCAN": {"cell_angstrom": [10.5, 10.5, 30.0], "elements": "O O O O O O O O O O Si O O Si O Si O Si Si Si O O Si O Si Si O O O O O O O O O Si Si Si Si O O O O Si Si Si Si O O O O O O Si O Si Si Si O Si Si O O O Si O O O O O O O Hf O O Hf O O O Hf Hf O Hf O Hf Hf Hf Hf O Hf O O Hf O O O Hf Hf Hf O O O O O O O O O O O O Hf Hf O Hf Hf O O O Hf O O Hf O O O O O Hf O O O O O O Hf O O Hf O O O O Hf O Nb O O O O P O O O Nb O P O O O O O O O Nb O P Nb O P O O", "tags": "0000001010011001100101110011100000010111111100110101001010111010101111111112112222111122112121221122222111122212112212111111212121221221221122221111111111111111111111111111", "positions_angstrom": [[5.554, 1.892, 6.207], [6.562, 4.452, 5.699], [10.26, 9.547, 7.644], [0.335, 1.472, 8.763], [4.855, 10.169, 7.572], [3.696, 0.195, 5.231], [8.964, 5.933, 11.438], [0.95, 10.071, 5.318], [2.51, 0.017, 12.104], [6.982, 8.707, 7.672], [5.445, 3.518, 6.501], [2.713, 8.342, 15.677], [5.528, 2.86, 10.832], [2.313, 3.588, 6.135], [0.058, 5.784, 7.91], [3.388, 7.669, 9.512], [8.638, 3.181, 14.521], [0.138, 5.9, 6.296], [1.889, 1.726, 8.367], [5.592, 5.324, 13.76], [4.656, 7.613, 8.477], [2.038, 7.359, 8.658], [3.517, 0.645, 13.221], [7.86, 3.522, 9.392], [2.177, 0.62, 5.691], [10.296, 10.442, 8.973], [6.897, 5.852, 12.953], [3.677, 2.202, 12.703], [7.717, 3.559, 11.867], [8.821, 9.131, 5.614], [3.919, 3.954, 6.043], [5.776, 3.847, 8.091], [0.394, 7.495, 5.946], [2.238, 0.575, 7.299], [6.264, 9.827, 5.431], [7.503, 10.105, 10.592], [7.304, 8.705, 6.059], [4.298, 3.321, 11.723], [0.747, 6.524, 9.121], [7.917, 8.411, 11.164], [7.444, 0.024, 12.226], [4.964, -0.082, 13.08], [3.398, 9.178, 10.064], [2.444, 5.304, 11.109], [7.601, 5.665, 6.141], [6.919, 4.729, 8.895], [7.133, 2.668, 10.593], [6.703, 1.266, 14.53], [7.612, 5.646, 7.764], [3.389, 6.588, 10.734], [9.173, 5.46, 5.695], [8.058, 1.915, 16.984], [2.057, 3.175, 7.682], [10.387, 9.056, 6.102], [0.935, 9.894, 10.036], [5.102, 0.3, 6.087], [6.526, -0.05, 13.527], [5.566, 8.991, 8.437], [1.104, 5.43, 10.227], [2.396, 10.385, 10.498], [7.533, 5.156, 11.664], [7.103, 7.134, 5.604], [6.885, 9.074, 14.335], [1.957, 2.213, 5.268], [8.969, 7.374, 10.78], [1.336, 4.87, 5.785], [6.121, 9.492, 9.878], [6.654, 5.542, 10.294], [1.944, 5.194, 12.647], [10.136, 7.544, 9.755], [2.739, 1.29, 9.705], [8.93, 10.118, 9.727], [5.002, 2.194, 19.245], [8.603, 1.436, 20.957], [8.392, 6.492, 21.025], [1.434, 6.824, 23.075], [7.596, 4.469, 16.826], [8.86, 4.257, 19.889], [8.434, 5.458, 24.551], [10.184, 4.159, 24.18], [4.937, 1.575, 23.078], [4.937, 5.455, 24.547], [10.197, 5.734, 20.451], [8.333, 9.195, 21.054], [1.7, 2.581, 19.158], [9.99, 0.477, 17.103], [6.682, 9.408, 24.177], [6.687, 4.162, 24.178], [6.659, 1.033, 19.04], [6.644, 10.077, 20.458], [6.683, 7.935, 22.785], [1.499, 1.475, 20.86], [1.434, 1.573, 23.079], [10.403, 2.219, 18.301], [1.433, 8.264, 24.6], [8.432, 0.206, 24.554], [2.906, 6.643, 16.842], [9.95, 10.105, 20.613], [10.182, 9.409, 24.178], [3.185, 2.684, 22.794], [10.185, 2.685, 22.792], [8.431, 8.264, 24.597], [4.938, 3.015, 24.604], [3.465, 9.161, 18.226], [1.315, 9.375, 20.412], [5.06, 6.295, 20.686], [1.4, 0.14, 17.082], [4.931, 0.206, 24.55], [10.184, 7.935, 22.788], [3.184, 7.936, 22.788], [4.678, 9.152, 20.657], [8.434, 6.823, 23.073], [3.004, 5.383, 20.448], [4.119, 4.937, 16.77], [4.933, 6.823, 23.073], [3.186, 4.159, 24.18], [9.17, 0.186, 18.863], [1.435, 5.454, 24.548], [7.202, 6.913, 16.104], [6.95, 5.264, 20.436], [10.007, 7.499, 19.244], [2.989, 0.503, 14.737], [4.899, 7.843, 19.103], [1.45, 6.579, 21.046], [8.435, 3.016, 24.604], [3.632, 3.6, 19.84], [10.182, 5.406, 22.592], [3.378, 3.317, 15.02], [8.434, 1.572, 23.08], [4.917, 1.248, 20.974], [1.434, 3.013, 24.608], [3.177, 0.157, 22.593], [2.002, 5.626, 15.281], [3.184, 5.408, 22.594], [10.18, 0.157, 22.595], [2.99, -0.16, 20.457], [4.934, 8.263, 24.601], [6.682, 0.157, 22.594], [8.368, 2.313, 19.191], [3.196, 6.473, 18.828], [1.431, 0.204, 24.552], [6.686, 5.407, 22.59], [6.687, 2.686, 22.791], [3.183, 9.41, 24.178], [5.051, 2.611, 16.866], [7.072, 2.753, 15.633], [4.627, 4.614, 12.675], [0.427, 2.871, 13.352], [5.021, 9.708, 16.018], [2.577, 3.058, 17.313], [3.796, 3.483, 16.528], [6.043, 4.158, 14.774], [4.864, 7.354, 17.055], [9.705, 8.81, 17.038], [3.057, 9.931, 16.472], [0.37, 3.667, 15.555], [7.644, 5.924, 17.194], [1.199, 4.423, 19.809], [0.969, 7.029, 17.3], [6.913, 6.15, 18.523], [6.53, 3.495, 19.616], [9.181, 6.274, 17.305], [10.073, 1.253, 15.162], [3.255, 1.136, 18.895], [5.714, 8.065, 15.485], [6.57, 8.769, 18.968], [10.114, 7.525, 17.728], [1.834, 4.192, 14.255], [3.175, 3.924, 10.724], [10.093, 2.676, 14.634], [4.91, 6.672, 14.39], [7.272, 1.194, 10.152]]}, "run_times": ["melt and quench of 2 cells with the learned potential PET-MAD, 64 runs (172 atoms): 2,159 to 6,848 s each on 4 vCPUs (AMD EPYC, Intel Xeon).", "r²SCAN relaxation, 127 runs (172 atoms): 137 to 785 s each on 16 vCPUs (AMD EPYC, Intel Xeon).", "HSE06 single point, 4 runs (172 atoms): 536 to 922 s each on 16 vCPUs (AMD EPYC, Intel Xeon)."]}